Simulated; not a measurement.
{"property": "cleavage", "host": "TiSi2", "host_structure": "C54", "plane": "(0 1 0)", "series": ["The cleavage of C54 TiSi2", "The cleavage of C54 crystals on (0 1 0)"], "definition": "The work of separation is the energy to part the crystal at a cut, per unit area, and so is the sum of the two new faces' energies. The rigid one moves the two sides apart with no atom relaxed, and the traction is its slope with the opening. The cut is the one with the lowest relaxed work that was found in the plane's own cell, and the lowest work also counts any wider cell that was searched. Griffith's toughness is the stress intensity at which a sharp mode-I crack on this plane releases the lowest work, by anisotropic elasticity in plane strain. It is given as a range over the directions of the crack's front. It leaves out lattice trapping and plastic flow, so a ductile metal's real toughness is far higher. The z axis is the plane's normal, so a slab's upper face is (0 1 0).", "method": "r²SCAN in VASP 6.6.1 (a patched build), on 42 atoms that are 16.7 Å thick, in a cell of 5.92 × 5.92 Å at 88°, with about 12.5 Å of vacuum once they're apart. The learned potential PET-MAD ranked 21 cuts of the plane's own cell, and searched the lowest for other forms, in 162 relaxations from shakes and bursts of heat. No wider cell was searched. r²SCAN then relaxed the starts that are listed, and every value and structure here is DFT's. No atom was added or removed, and a reconstruction of a longer period would be missed. Proposed forms in which a layer peels off were left out, since in a metastable crystal they begin another phase. So were clean faces on which the search's heat or hard shakes had put an atom on another element's site, or sunk one metal below another, which takes diffusion. The slab's middle, with 12 of its atoms, was held as in the crystal. The rest was relaxed on 15 k-points, and the energy is on 49 k-points, with Methfessel–Paxton smearing of 0.2 eV and, where its faces differ, a dipole correction. A relaxation had that only if the slab has a gap and its two vacuum levels differ by over 1 eV. The closed cell has the same points in the plane, and its cut was opened by lengthening its third vector, with fewer points along that as it opens, which can move the curve's tail by up to 3% of the work. All values are from plane waves to 600 eV and the PAW datasets Ti_sv_GW and Si. Stresses were corrected for the basis's Pulay stress. Moments, parallel on each face, were tried on any d elements among the atoms that lose bonds. A magnetic state is given if it's over 4 meV lower, so where moments are just setting in, a traction can be too high by a few per cent of the peak. PBEsol, RPBE and r²SCAN+rVV10 repeated the key energies, and the traction at r²SCAN's peak, as single points on its structures, strained to their own lattices, but for r²SCAN+rVV10, which is on r²SCAN's. The other functionals had the starting moments of r²SCAN's magnetic states, and tried no others. Bader's charges are from critic2. Neighbours are listed out to 3.07 Å, or to 1.22 times the nearest one's distance if that is more, and gaps are those on the k-mesh. There is no spin–orbit coupling, zero-point motion or temperature.", "known_errors": "The main method missed its check against published measurements, most of them taken from abstracts or at second hand: Griffith's toughness was off by 64% (1.3 MPa√m) at the median of 12 measured planes of metallic crystals, and too low in 9, as plastic flow adds to the real one, and the order was right in 60% of the pairs whose measurements differ by over 30%. The plane of lowest toughness was one that is seen to cleave most readily in 36 of 47 crystals. In a sample of planes, a finer k-mesh or a thicker slab moved the work by under 1%, but by 3% where a face reconstructs deeply. Single points in a second code, our DFT code, on the same structures gave most works within 2%, and all within about 4%. With dispersion a slab still attracts its images: twice the vacuum raised such functionals' works by up to 0.013 J/m², which is 3% of a layered crystal's. A harder search of the wider cells was then added wherever a wider form competes, except in metallic elements, but such a plane may have a still lower one. The traction is that of the cut of the lowest rigid work, and on the learned potential another cut's peak is over 10% lower in 4% of planes.", "rigid_work_of_separation_J_per_m2": {"r2SCAN": 4.58, "PBEsol": 4.93, "RPBE": 4.01, "r2SCAN+rVV10": 5.07}, "relaxed_work_of_separation_J_per_m2": {"r2SCAN": 4.3, "PBEsol": 4.74, "RPBE": 3.79, "r2SCAN+rVV10": 4.79}, "agreement_on_the_lowest_work": "The methods span 1 J/m², or 23% of their mean size.", "peak_traction_GPa": {"r2SCAN": 32.7, "PBEsol": 33.9, "RPBE": 29.5, "r2SCAN+rVV10": 33.6}, "agreement_on_the_traction": "The methods span 4.4 GPa, or 14% of their mean size.", "opening_at_the_peak_r2SCAN_ang": 0.6, "Griffith_toughness_r2SCAN_MPa_sqrt_m": [1.15, 1.17], "stiffness_along_the_normal_r2SCAN_GPa": 338, "cut": {"bonds_broken_in_the_cell": "2 Si–Si of 2.52 Å, 4 Ti–Si of 2.55 Å, 8 Ti–Si of 2.74 Å, 4 Si–Si of 2.79 Å", "outermost_atoms": "1 Ti + 2 Si on both faces", "gap_between_its_atomic_planes_ang": 1.2, "bonds_broken_per_nm2": 51.3, "rigid_work_per_broken_bond_r2SCAN_eV": 0.56}, "perfect_crystal_r2SCAN": {"space_group": "Fddd (70)", "conventional_cell_to_which_the_indices_refer": {"a_ang": 8.234, "b_ang": 4.782, "c_ang": 8.514}, "atoms": [{"element": "Ti", "neighbours_ang": "4 Si at 2.545, 4 Si at 2.740, 2 Si at 2.778", "bader_charge_e": 1.21}, {"element": "Si", "neighbours_ang": "2 Si at 2.519, 2 Ti at 2.545, 1 Si at 2.678, 2 Ti at 2.740, 1 Ti at 2.778, 2 Si at 2.791", "bader_charge_e": -0.61}]}, "rigid_opening_r2SCAN": {"columns": ["opening_ang", "energy_J_per_m2", "traction_GPa"], "rows": ["0 | 0.0 | -0.03", "0.15 | 0.128 | 16.0", "0.3 | 0.45 | 25.8", "0.45 | 0.881 | 30.9", "0.6 | 1.362 | 32.7", "0.8 | 2.01 | 31.5", "1.05 | 2.74 | 26.0", "1.4 | 3.457 | 15.2", "1.9 | 3.991 | 7.32", "2.6 | 4.336 | 2.97", "3.6 | 4.513 | 0.86", "apart | 4.584 | –"]}, "starts_on_the_coarser_mesh_r2SCAN": [{"start": "the rigid cut", "work_J_per_m2": 4.3, "ended": "as the one given"}, {"start": "the rigid cut", "cut": {"bonds_broken_in_the_cell": "2 Si–Si of 2.52 Å, 4 Ti–Si of 2.55 Å, 1 Si–Si of 2.68 Å, 8 Ti–Si of 2.74 Å, 1 Ti–Si of 2.78 Å, 4 Si–Si of 2.79 Å", "outermost_atoms": "1 Si on the upper face and 1 Ti + 1 Si on the lower", "shape": "it shares one atomic plane's atoms between the sides"}, "work_J_per_m2": 4.34}, {"start": "a trial of moments", "cut": {"bonds_broken_in_the_cell": "2 Si–Si of 2.52 Å, 4 Ti–Si of 2.55 Å, 1 Si–Si of 2.68 Å, 8 Ti–Si of 2.74 Å, 1 Ti–Si of 2.78 Å, 4 Si–Si of 2.79 Å", "outermost_atoms": "1 Si on the upper face and 1 Ti + 1 Si on the lower", "shape": "it shares one atomic plane's atoms between the sides"}, "work_J_per_m2": 4.33}, {"start": "a shake of the best", "work_J_per_m2": 4.3}], "relaxed_slab_r2SCAN": {"work_function_eV": 3.79, "outermost_atoms_of_either_face": [{"element": "Ti", "depth_ang": 0.0, "moved_outwards_ang": -0.04, "moved_sideways_ang": 0.0, "neighbours_ang": "2 Si at 2.444, 2 Si at 2.486, 2 Si at 2.716", "bader_charge_e": 1.15}, {"element": "Si", "depth_ang": 0.22, "moved_outwards_ang": -0.26, "moved_sideways_ang": 0.38, "neighbours_ang": "1 Si at 2.395, 1 Ti at 2.486, 1 Si at 2.493, 1 Ti at 2.568, 1 Ti at 2.682, 1 Si at 2.793", "bader_charge_e": -0.61}, {"element": "Si", "depth_ang": 1.13, "moved_outwards_ang": 0.03, "moved_sideways_ang": 0.13, "neighbours_ang": "1 Si at 2.395, 1 Ti at 2.444, 1 Ti at 2.547, 1 Si at 2.567, 1 Ti at 2.653, 1 Si at 2.780, 1 Si at 2.793, 1 Ti at 2.810, 1 Si at 2.930, 1 Si at 3.053", "bader_charge_e": -0.59}, {"element": "Ti", "depth_ang": 1.16, "moved_outwards_ang": -0.01, "moved_sideways_ang": 0.0, "neighbours_ang": "2 Si at 2.548, 2 Si at 2.568, 2 Si at 2.653, 2 Si at 2.743", "bader_charge_e": 1.21}, {"element": "Ti", "depth_ang": 2.32, "moved_outwards_ang": 0.03, "moved_sideways_ang": 0.0, "neighbours_ang": "2 Si at 2.547, 2 Si at 2.557, 2 Si at 2.682, 2 Si at 2.784, 2 Si at 2.838", "bader_charge_e": 1.21}], "structure": {"cell_ang": [[5.922, 0.0, 0.0], [0.198, 5.919, 0.0], [0.0, 0.0, 28.0]], "atoms_ang": ["Ti -8.884 0.000 6.288", "Si -1.407 -1.928 6.505", "Si 1.209 -3.991 6.505", "Ti 5.724 -5.919 7.452", "Si -2.072 -4.042 7.414", "Si -4.048 -1.877 7.414", "Ti -6.021 -2.960 8.607", "Si 1.846 -5.025 8.683", "Si 3.680 -6.814 8.683", "Ti 8.587 -8.879 9.812", "Si 0.708 -6.885 9.855", "Si -1.103 -4.953 9.855", "Ti -3.159 -5.919 11.040", "Si 4.683 -7.933 11.050", "Si 6.568 -9.824 11.050", "Ti 11.449 -11.838 12.227", "Si 3.595 -9.841 12.227", "Si 1.734 -7.916 12.227", "Ti -0.297 -8.879 13.422", "Si 7.557 -10.876 13.422", "Si 9.418 -12.801 13.422", "Ti 14.311 -14.798 14.618", "Si 6.457 -12.801 14.618", "Si 4.596 -10.876 14.618", "Ti 2.565 -11.838 15.813", "Si 10.419 -13.835 15.813", "Si 12.281 -15.760 15.813", "Ti 17.173 -17.757 17.000", "Si 9.331 -15.744 16.990", "Si 7.446 -13.852 16.990", "Ti 5.428 -14.798 18.228", "Si 13.307 -16.791 18.185", "Si 15.118 -18.723 18.185", "Ti 20.036 -20.717 19.433", "Si 12.168 -18.652 19.357", "Si 10.334 -16.863 19.357", "Ti 8.290 -17.757 20.588", "Si 16.087 -19.635 20.626", "Si 18.062 -21.799 20.626", "Ti 22.898 -23.676 21.752", "Si 15.421 -21.749 21.535", "Si 12.805 -19.685 21.535"]}}, "run_times": ["r²SCAN relaxation of the crystal, in VASP (6 atoms): 535 s on 32 vCPUs (AMD EPYC).", "a search of cuts and their faces on the learned potential PET-MAD (42 atoms): 681 s on 16 vCPUs (AMD EPYC).", "r²SCAN relaxation of a slab, in VASP, 3 runs (42 atoms): 3,227 to 9,743 s each on 32 vCPUs (AMD EPYC).", "r²SCAN trial of moments, in VASP (42 atoms): 1,064 s on 32 vCPUs (Intel Xeon).", "r²SCAN relaxation of a slab, from a shake, in VASP (42 atoms): 2,884 s on 32 vCPUs (AMD EPYC).", "r²SCAN single point of a slab, in VASP, 4 runs (42 atoms): 652 to 7,959 s each on 32 vCPUs (AMD EPYC, Intel Xeon).", "r²SCAN single point of the closed cell, in VASP (42 atoms): 1,213 s on 32 vCPUs (AMD EPYC).", "r²SCAN single point of a partly opened cut, in VASP, 10 runs (42 atoms): 695 to 2,095 s each on 32 vCPUs (AMD EPYC, Intel Xeon).", "PBEsol relaxation of the crystal, in VASP (6 atoms): 117 s on 32 vCPUs (AMD EPYC).", "PBEsol single point of the closed cell, in VASP (42 atoms): 429 s on 32 vCPUs (AMD EPYC).", "PBEsol single point of a slab, in VASP, 2 runs (42 atoms): 1,078 to 1,086 s each on 32 vCPUs (AMD EPYC).", "PBEsol single point of a partly opened cut, in VASP (42 atoms): 956 s on 32 vCPUs (AMD EPYC).", "RPBE relaxation of the crystal, in VASP (6 atoms): 116 s on 32 vCPUs (Intel Xeon).", "RPBE single point of the closed cell, in VASP (42 atoms): 604 s on 32 vCPUs (AMD EPYC).", "RPBE single point of a slab, in VASP, 2 runs (42 atoms): 1,184 to 1,403 s each on 32 vCPUs (AMD EPYC).", "RPBE single point of a partly opened cut, in VASP (42 atoms): 1,413 s on 32 vCPUs (AMD EPYC).", "r²SCAN+rVV10 single point of the closed cell, in VASP (42 atoms): 743 s on 32 vCPUs (AMD EPYC).", "r²SCAN+rVV10 single point of a slab, in VASP, 2 runs (42 atoms): 2,411 to 2,588 s each on 32 vCPUs (AMD EPYC).", "r²SCAN+rVV10 single point of a partly opened cut, in VASP (42 atoms): 1,990 s on 32 vCPUs (AMD EPYC).", "r²SCAN phonons and stiffness of the unstrained crystal, in VASP (36 atoms): 5,038 s on 32 vCPUs (AMD EPYC)."]}